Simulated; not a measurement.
{"formula": "TlInNpCl6", "space_group": "P4_2nm", "property": "Mössbauer parameters", "of": {"nucleus": "237Np"}, "method": {"name": "r²SCAN", "program": "dft", "known_error": "In our tests its isomer shifts missed 6 measured ones by 6 mm/s on average, of a range of 92."}, "notes": ["The parameters are for atoms at rest. They are calculated with harder PAW data than usual. Velocities are for the γ ray of 59.54 keV. They are calculated without the U, on the structure and in the magnetic order that r²SCAN+U gave. The coupling is eQVzz, for the ground level's tabulated quadrupole moment Q of +3886 mb (Stone, IAEA, INDC(NDS)-0833, 2021).", "The isomer shift is against NpAl₂, from the density at the nucleus by a straight line that is fitted to the measured shifts of 6 sites. So few sites, of which only one is in a metal, make the known error itself unsure. The one of Np(VI) was missed by 16 mm/s when it was left out of the fit. We haven't compared this nucleus's calculated couplings with measured ones.", "Spin–orbit coupling is left out, which can move the gradients at and beside Tl, In and Np. In our tests it moved some heavy elements' by next to nothing, and Bi's in Bi₂Se₃ by over half.", "The gradients are those of the magnetic state, whose order, uneven filling of the orbitals or slight distortion can give a site a gradient or an asymmetry that the structure's symmetry forbids.", "The remaining notes are on the crystal's structure and ground state.", "The ground state's moments on neptunium are the spins alone, without the orbital moments that spin–orbit coupling brings. The real moments on neptunium, and their order, may be quite different, or they may vanish.", "r²SCAN+U can choose the wrong magnetic order, or give one to a crystal that really has none."], "caution": "The crystal's structure or ground state is in some doubt; see the notes after the results.", "values": {"sites": {"Np": {"isomer_shift_mm_per_s": -3, "quadrupole_coupling_mm_per_s": null}}}, "structure": {"cell": {"a": 6.997, "c": 13.44}, "sites": [["Tl", "2a", 0, 0, 0], ["In", "2a", 0, 0, 0.3302], ["Np", "2a", 0, 0, 0.664], ["Cl", "4c", 0.1795, 0.1795, 0.5197], ["Cl", "4c", 0.1837, 0.1837, 0.805], ["Cl", "4c", 0.2358, 0.2358, 0.1654]], "relaxed_in": "r²SCAN+U (U = 1 eV on Np)", "starting_structure": "a calculated one from the Alexandria database"}, "ground_state": {"method": "r²SCAN+U", "program": "dft", "energy_above_hull_meV_per_atom": 143, "magnetic_order": "ferromagnetic", "kind_of_order_is_decided_in_this_method": false}, "notes_on_the_results": {"notes": ["At Np the calculation gives a quadrupole coupling eQVzz of +15.27 mm/s, from Vzz = +7.80 at right angles to c and η = 0.59, with Vzz in 10²¹ V/m².", "No quadrupole coupling is given as a value, since the f shell may be partly filled, and this calculation can't be relied on for which of its orbitals are filled.", "No hyperfine field is given, since at Np it usually comes mostly from the 5f electrons' orbital moment, which needs spin–orbit coupling.", "The remaining notes are on the crystal's structure and ground state.", "The magnetic order is undecided, since the lowest states are too close to rank with confidence.", "The gap depends on the order: in r²SCAN+U and on the same k-points, another state, with opposed spins and no net moment, has a gap that is 0.13 eV wider.", "The electrons with a U may settle in several states, and this is the lowest that a search found in this cell."]}, "run_times": {"this_property": ["r²SCAN single point (18 atoms, 16 k-points, spin-polarised): 1.8 min on 4 vCPUs (Intel Xeon).", "r²SCAN single point (18 atoms, 64 k-points, spin-polarised): 57 s on 16 vCPUs (Intel Xeon).", "r²SCAN single point with electric field gradients (18 atoms, 64 k-points, spin-polarised, 800 eV cutoff): 2.6 min on 16 vCPUs (Intel Xeon).", "Together these used 65 vCPU-minutes."]}}